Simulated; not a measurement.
{"formula": "C12H20N2O2S", "space_group": "P2_1", "property": "refractive index and optical absorption", "method": {"name": "r²SCAN+rVV10 by independent particles, moved to HSE06's gap, without excitons, local fields, phonons or spin–orbit coupling", "program": "dft", "known_error": "In our tests on three crystals of molecules or rare-gas atoms the refractive index was 6 to 9% too high, partly because their relaxed cells are denser than the measured ones."}, "notes": ["Local fields, which are strong in a molecule or a molecular ion, would lower the index most along its bonds, and can halve the birefringence, though they hardly changed a carbonate's.", "The onsets rest on HSE06's gap, which is too narrow in such crystals, and leave out excitons, which lower a real edge and so take back much of that error, or reverse it. In our two tests, that gap lay 0.3 and 0.4 eV above the measured edge of absorption.", "Coordinates of k are in the reciprocal axes of the conventional cell.", "The remaining notes are on the crystal's structure and ground state.", "In a crystal of molecules, the gap in r²SCAN+rVV10 was typically 35 to 45% narrower than by G₀W₀ in our tests."], "structure": {"cell": {"a": 5.117, "b": 8.435, "c": 15.588, "beta": 95.67}, "sites": [["C", "2a", 0.0339, 0, 0.0812], ["C", "2a", 0.0284, 0.5604, 0.7625], ["C", "2a", 0.0678, 0.1234, 0.1533], ["C", "2a", 0.0583, 0.1178, 0.5396], ["C", "2a", 0.0758, 0.7825, 0.1915], ["C", "2a", 0.1114, 0.9052, 0.2635], ["C", "2a", 0.1744, 0.8464, 0.109], ["C", "2a", 0.1861, 0.7628, 0.6671], ["C", "2a", 0.2573, 1.0042, 0.5842], ["C", "2a", 0.2546, 0.8496, 0.882], ["C", "2a", 0.4188, 0.0857, 0.6585], ["C", "2a", 0.4257, 0.932, 0.5194], ["H", "2a", 0.0482, 0.5621, 0.5166], ["H", "2a", 0.0824, 0.653, 0.4159], ["H", "2a", 0.0346, 0.8622, 0.3222], ["H", "2a", 0.1087, 0.0484, 0.0234], ["H", "2a", 0.133, 0.2526, 0.8216], ["H", "2a", 0.1437, 0.7595, 0.057], ["H", "2a", 0.1564, 0.223, 0.5181], ["H", "2a", 0.1763, 0.4773, 0.9344], ["H", "2a", 0.1989, 0.2192, 0.3186], ["H", "2a", 0.1774, 0.6726, 0.2114], ["H", "2a", 0.2404, 0.5401, 0.7736], ["H", "2a", 0.2763, 0.1543, 0.1664], ["H", "2a", 0.2925, 0.1236, 0.7072], ["H", "2a", 0.3208, 0.9305, 0.28], ["H", "2a", 0.3046, 0.8584, 0.4737], ["H", "2a", 0.3869, 0.8672, 0.1193], ["H", "2a", 0.415, 0.3616, 0.4488], ["H", "2a", 0.4297, 0.5079, 0.3111], ["H", "2a", 0.4884, 0.6909, 0.3659], ["H", "2a", 0.4909, 0.527, 0.5169], ["O", "2a", 0.0868, 0.8833, 0.6177], ["O", "2a", 0.42, 0.7319, 0.6831], ["N", "2a", 0.0128, 0.178, 0.3048], ["N", "2a", 0.0685, 0.7659, 0.8725], ["S", "2a", 0.4906, 0.9711, 0.8987]], "relaxed_in": "r²SCAN+rVV10", "starting_structure": "a measured one from the Crystallography Open Database"}, "values": {"refractive_index_at_long_wavelengths": 1.64, "electronic_permittivity": 2.71, "refractive_index_at_589_nm": 1.67, "refractive_index_at_589_nm_by_polarisation": {"at 3° from c": 1.57, "along b": 1.69, "nearly perpendicular to the bc plane": 1.74}, "birefringence_at_long_wavelengths": 0.152, "birefringence_at_589_nm": 0.171, "abbe_number": 37, "onset_of_direct_absorption_at_1_per_μm_eV": 5.45, "onset_above_band_gap_eV": 0.02, "onset_of_direct_absorption_at_10_per_μm_eV": 5.45, "direct_absorption_at_589_nm_per_μm": 0, "efficiency_of_an_ideal_solar_cell_0.5_μm_thick_by_direct_absorption_percent": 0.0}, "ground_state": {"method": "r²SCAN+rVV10", "program": "dft", "energy_above_hull_meV_per_atom": 127, "magnetic_order": "none"}, "notes_on_the_results": {"notes": ["Every transition is moved up by 0.87 eV, which makes the least direct gap 5.45 eV, as in HSE06. That is also its band gap, to within 0.02 eV.", "The transition across r²SCAN+rVV10's least direct gap, at a point near k = (0.5, 0.28, 0), is allowed: its Kane energy 2|p|²/m is 1.64 eV, as a mean over polarisations. Several states lie at each end, and the Kane energy is summed over those at one end. Another strong transition lies only 0.05 eV higher, and isn't counted.", "Some polarisation reaches 1 per μm at 5.45 eV, and at 5.68 eV all of them do, a spread of 0.22 eV. The first polarisation lies nearly perpendicular to the bc plane and the last at 9° from c, 89° apart.", "Up to 12 eV, the mean ε₂, smoothed by 0.1 eV, has peaks of 1.6 at 5.6 eV, 4.4 at 6.4 eV, 0.91 at 7.1 eV and 0.97 at 7.8 eV."]}, "run_times": {"this_property": ["HSE06 single point with band energies (74 atoms, 18 k-points, bands at 8 k-points): 45 s on 32 vCPUs (Intel Xeon).", "r²SCAN+rVV10 single point with independent-particle optics (74 atoms, 30 k-points, 265 bands, k·p interpolation between the k-points): 80 s on 16 vCPUs (Intel Xeon).", "r²SCAN+rVV10 single point with independent-particle optics (74 atoms, 30 k-points, 1 k-point for the optics, 116 empty bands): 67 s on 16 vCPUs (Intel Xeon).", "Together these used 63 vCPU-minutes."]}}